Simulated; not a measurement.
{"formula": "VNiP", "space_group": "P-62m", "property": "Bader charges", "method": {"name": "r²SCAN, with Bader's analysis of the density", "program": "our DFT code", "known_error": "In our tests on over 100 crystals, our DFT code's and VASP's mean charges of an element differed by 0.01 e in the median, and by about 0.3 e at most, in perchlorates, where our DFT code's match a calculation with all the electrons."}, "notes": ["Sites are numbered by element in the order of the structure's list, and are given only where an element's atoms differ by 0.05 e or more.", "A Bader charge is not an oxidation state: in a salt it's usually smaller, and in an alloy it also counts how the atoms share the space.", "Our own script averages the atoms' charges, and gives any maximum of the density on a bond between two like atoms of a non-metal or metalloid to those atoms.", "Electrons between the atoms, as in an electride, count as an atom's unless the density has a maximum there.", "The remaining notes are on the crystal's structure and ground state.", "r²SCAN can give a metal moments that are too large, or that the real one lacks, and can choose the wrong order."], "caution": "The crystal's structure or ground state is in some doubt; see the notes after the results.", "values": {"mean_charges_e": {"V": 1.18, "Ni": -0.11, "P": -1.07}, "charges_of_unlike_sites_e": {"P1": -0.92, "P2": -1.14}, "mean_basin_volumes_Å3": {"V": 9.5, "Ni": 10.7, "P": 15.0}}, "structure": {"cell": {"a": 5.837, "c": 3.576}, "sites": [["V", "3f", 0.4097, 0, 0], ["Ni", "3g", 0.7449, 0, 0.5], ["P", "1a", 0, 0, 0], ["P", "2d", "1/3", "2/3", 0.5]], "relaxed_in": "r²SCAN", "starting_structure": "a calculated one from the Open Quantum Materials Database"}, "ground_state": {"method": "r²SCAN", "program": "our DFT code", "energy_above_hull_meV_per_atom": 18, "magnetic_order": "antiferromagnetic", "kind_of_order_is_decided_in_this_method": false}, "notes_on_the_results": {"notes": ["The remaining notes are on the crystal's structure and ground state.", "The crystal lies 18 meV per atom above another structure of this formula, one from the Materials Project in space group Pnma.", "The magnetic order is undecided, since the lowest states are too close to rank with confidence.", "In its magnetic order, a distortion shifts atoms by up to 0.03 Å, which is averaged out in the structure that is given."]}, "run_times": {"this_property": ["Our DFT code, r²SCAN single point with Bader charges (18 atoms, 700 k-points, spin-polarised): 2.7 min on 16 vCPUs (AMD EPYC)."]}}